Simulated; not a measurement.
{"formula": "Mn3AgN", "space_group": "Pm-3m", "property": "orbital make-up of the electronic states", "method": {"name": "r²SCAN, with Löwdin's projections of the states", "program": "our DFT code", "known_error": "In our tests on 61 crystals, our DFT code and VASP agreed within 0.05 eV on a centre and 1 point on a share nine times in ten, but another choice of orbitals often changes a share by 10 to 60% of itself, and typically moves a centre by 0.1 eV, or by 0.3 for an early metal's d and 0.7 for a metal's p."}, "notes": ["Our DFT code projects the states on free atoms' orbitals, made orthogonal by Löwdin's method, and our own script averages over energy, so counts and shares are approximate.", "A shell's centre is the mean energy of the middle 80% of its filled states, over all its element's atoms, and its marks are the means around their 10% and 90% points. Its count includes its share of the bonds, so a formally empty shell has one too.", "What a shell has below the lowest energy that is counted, as in the 2s bands of N, O and F, is left out, so its count can be short.", "Energies are from the Fermi level, and states are counted down to −12 eV. A shell may have gaps between its marks, so its centre is a mean and needn't be a level. Weight in a distant band can pull a mark far out, and the centre too.", "Densities of states are of both spins, and are converged to about 5%, except beside narrow peaks and in dips. Those at the Fermi level are averaged over about 0.1 eV, so beside a steep edge they take in its tail.", "The rest of the states lies in shells that aren't named, such as most elements' outer s, or in no orbital, as between the atoms. Most metals' empty p shells aren't projected on, so their neighbours' counts and shares take in part of that weight.", "The remaining notes are on the crystal's structure and ground state.", "r²SCAN can give a metal moments that are too large, or that the real one lacks, and can choose the wrong order.", "r²SCAN's large moments on Mn made several metals' volumes over 5% too large in our tests."], "structure": {"cell": {"a": 4.024}, "sites": [["Mn", "3c", 0, 0.5, 0.5], ["Ag", "1a", 0, 0, 0], ["N", "1b", 0.5, 0.5, 0.5]], "relaxed_in": "r²SCAN", "starting_structure": "a measured one from the Crystallography Open Database"}, "values": {"filled_shells": {"Mn 3d": {"electrons_per_atom": 5.5, "centre_eV": -2.9, "lower_mark_eV": -5.6, "upper_mark_eV": -1.0}, "Ag 4d": {"electrons_per_atom": 9.8, "centre_eV": -5.26, "lower_mark_eV": -5.9, "upper_mark_eV": -4.0}, "N 2p": {"electrons_per_atom": 4.4, "centre_eV": -5.89, "lower_mark_eV": -7.5, "upper_mark_eV": -2.5}}, "states_at_the_fermi_level_per_eV_per_atom": 0.25, "mean_states_per_eV_per_atom_in_ranges_from_the_fermi_level": {"−1.5 to 0 eV": 0.54, "−0.3 to 0 eV": 0.27, "0 to 0.3 eV": 0.21, "0 to 1.5 eV": 0.51}, "shares_at_the_fermi_level_percent": {"Mn 3d": 72, "N 2p": 8, "Ag 4d": 3, "the rest": 17}, "states_at_the_fermi_level_per_eV_per_atom_of_its_element": {"Mn 3d": 0.3, "Ag 4d": 0.041, "N 2p": 0.097}}, "ground_state": {"method": "r²SCAN", "program": "our DFT code", "energy_above_hull_meV_per_atom": 0, "magnetic_order": "ferromagnetic"}, "notes_on_the_results": {"notes": ["Within 1.5 eV of the Fermi level the density of states, per eV and atom and averaged over about 0.1 eV, is highest (1.33) at +1.40 eV. Within 1.5 eV of the Fermi level it is lowest (0.21) at +0.10 eV."]}, "run_times": {"this_property": ["Our DFT code, r²SCAN single point with density of states (5 atoms, 9×9×9 k-mesh, 16×16×16 k-mesh for the density of states, spin-polarised): 20 s on 4 vCPUs (AMD EPYC)."]}}